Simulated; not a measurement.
{"formula": "YMn2O5", "space_group": "Pbam", "property": "band gap and magnetic moments under pressure", "method": {"name": "r²SCAN+U (U = 1.7 eV on Mn), from cells of slightly less and more volume with the shape and atoms relaxed, at 0 K", "program": "dft", "known_error": "In our tests of r²SCAN on nine mostly stiff crystals without moments, the gap's dE/d ln V was on average 1.0 eV from the measured one and its dE/dP 7 meV per GPa, though a soft crystal's error per GPa can be many times that, and those tests say nothing of a magnet's slopes."}, "notes": ["The remaining notes are on the crystal's structure and ground state.", "In our tests on oxides, the gap in r²SCAN with a U missed measured ones by 0.5 eV on average, and was about as often too wide as too narrow.", "r²SCAN+U can choose the wrong magnetic order, or give one to a crystal that really has none."], "caution": "Some of these results are doubtful; see the notes after them.", "structure": {"cell": {"a": 7.266, "b": 8.49, "c": 5.686}, "sites": [["Y", "4g", 0.1379, 0.3288, 0], ["Mn", "4e", 0, 0, 0.2548], ["Mn", "4h", 0.0873, 0.6507, 0.5], ["O", "4f", 0, 0.5, 0.2713], ["O", "4g", 0.1624, 0.056, 0], ["O", "4h", 0.1512, 0.0675, 0.5], ["O", "8i", 0.1053, 0.794, 0.2428]], "relaxed_in": "r²SCAN+U (U = 1.7 eV on Mn)", "starting_structure": "a calculated one from the Materials Project"}, "values": {"gap_slope_with_pressure_meV_per_GPa": 6.2, "gap_slope_with_log_volume_eV": -1.05, "least_direct_gap_slope_with_log_volume_eV": -0.97, "log_moment_slope_with_log_volume": 0.29, "hydrostatic_bulk_modulus_GPa": 169}, "ground_state": {"method": "r²SCAN+U", "program": "dft", "energy_above_hull_meV_per_atom": 0, "band_gap_eV": 1.77, "magnetic_order": "antiferromagnetic"}, "notes_on_the_results": {"notes": ["With 2% less and more volume (steps of 0.02 in ln V), and the shape and atoms relaxed, in the same magnetic order, the pressure changes by +3.50 and −3.25 GPa, which is a bulk modulus of 169 GPa. Each 1% of volume changes a by 0.58%, b by 0.22% and c by 0.21%.", "The r²SCAN+U gap changes by +21 meV when squeezed and by −20 meV when stretched, so dE/d ln V is −1.05 eV and dE/dP is 6.2 meV per GPa.", "The least direct gap changes by +20 meV when squeezed and by −19 meV when stretched, so its dE/d ln V is −0.97 eV and its dE/dP is 5.7 meV per GPa.", "The integral of the spin density's size, which is 0.92 μB per atom, changes by −0.56% when squeezed and by +0.59% when stretched, so d ln m/d ln V is 0.29.", "A slope of under 1 eV in the volume is within the method's error, so even its sign is unsure."]}, "run_times": {"this_property": ["r²SCAN+U relaxation in a fixed cell, 6 runs (64 atoms, 64 k-points, spin-polarised): from 2.4 min (2 steps) to 4.6 min (6 steps) on 16 vCPUs (AMD EPYC), summing to 20 min.", "r²SCAN+U single point with band energies, 3 runs (64 atoms, 64 k-points, spin-polarised): from 2.2 min (bands at 28 k-points) to 2.7 min (bands at 26 k-points) on 16 vCPUs (AMD EPYC), summing to 7.2 min.", "Together these used 7.2 vCPU-hours."]}}